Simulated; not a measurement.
{"formula": "Ir", "space_group": "P4_2/mnm", "property": "Bader charges", "method": {"name": "r²SCAN, with Bader's analysis of the density", "program": "our DFT code", "known_error": "In our tests on over 100 crystals, our DFT code's and VASP's mean charges of an element differed by 0.01 e in the median, and by about 0.3 e at most, in perchlorates, where our DFT code's match a calculation with all the electrons."}, "notes": ["A Bader charge is not an oxidation state: in a salt it's usually smaller, and in an alloy it also counts how the atoms share the space.", "Our own script averages the atoms' charges, and gives any maximum of the density on a bond between two like atoms of a non-metal or metalloid to those atoms.", "Electrons between the atoms, as in an electride, count as an atom's unless the density has a maximum there.", "The values leave out spin–orbit coupling."], "caution": "The crystal's structure or ground state is in some doubt; see the notes after the results.", "structure": {"cell": {"a": 4.628, "c": 2.694}, "sites": [["Ir", "4f", 0.2027, 0.2027, 0]], "relaxed_in": "r²SCAN", "starting_structure": "a calculated one from the Alexandria database"}, "values": {"mean_charges_e": {"Ir": 0.0}, "mean_basin_volumes_Å3": {"Ir": 14.4}}, "ground_state": {"method": "r²SCAN", "program": "our DFT code", "energy_above_hull_meV_per_atom": 153, "magnetic_order": "none"}, "notes_on_the_results": {"notes": ["The remaining notes are on the crystal's structure and ground state.", "Another structure of this formula, a measured one (COD 9008470) in space group Fm-3m, lies 153 meV per atom below the crystal."]}, "run_times": {"this_property": ["Our DFT code, r²SCAN single point with Bader charges (4 atoms, 3,400 k-points): 25 s on 4 vCPUs (Intel Xeon)."]}}